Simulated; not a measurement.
{"formula": "SrFe(AsO4)2", "space_group": "C2/m", "property": "band gap and magnetic moments under pressure", "method": {"name": "r²SCAN+U (U = 2.5 eV on Fe), from cells of slightly less and more volume with the shape and atoms relaxed, at 0 K", "program": "dft", "known_error": "In our tests of r²SCAN on nine mostly stiff crystals without moments, the gap's dE/d ln V was on average 1.0 eV from the measured one and its dE/dP 7 meV per GPa, though a soft crystal's error per GPa can be many times that, and those tests say nothing of a magnet's slopes."}, "notes": ["The remaining notes are on the crystal's structure and ground state.", "In our tests on oxides, the gap in r²SCAN with a U missed measured ones by 0.5 eV on average, and was about as often too wide as too narrow.", "r²SCAN+U can choose the wrong magnetic order, or give one to a crystal that really has none."], "caution": "Some of these results are doubtful; see the notes after them.", "values": {"gap_slope_with_pressure_meV_per_GPa": null, "gap_slope_with_log_volume_eV": null, "least_direct_gap_slope_with_log_volume_eV": null, "log_moment_slope_with_log_volume": null, "hydrostatic_bulk_modulus_GPa": null}, "structure": {"cell": {"a": 7.859, "b": 5.463, "c": 7.475, "beta": 95.24}, "sites": [["Sr", "2a", 0, 0, 0], ["Fe", "2c", 0, 0, 0.5], ["As", "4i", 0.3756, 0, 0.7147], ["O", "4i", 0.2323, 0, 0.5273], ["O", "4i", 0.3059, 0, 0.917], ["O", "8j", 0.0031, 0.2452, 0.3021]], "relaxed_in": "r²SCAN+U (U = 2.5 eV on Fe)", "starting_structure": "a guess, made by putting other elements into a structure that a learned potential had relaxed, and scaling its cell"}, "ground_state": {"method": "r²SCAN+U", "program": "dft", "energy_above_hull_meV_per_atom": 92, "band_gap_eV": 0.57, "magnetic_order": "antiferromagnetic"}, "notes_on_the_results": {"notes": ["Under pressure the cell has a strain that costs next to nothing, so no slope is given.", "Its elastic constants didn't settle whether the structure is mechanically stable, and these results are for it with its symmetry kept."]}, "run_times": {"this_property": ["r²SCAN+U relaxation in a fixed cell, 7 runs (24 atoms, 128 k-points, spin-polarised): from 62 s (5 steps) to 1.7 min (8 steps) on 16 vCPUs (AMD EPYC), summing to 9.4 min."]}}